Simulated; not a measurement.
{"formula": "CsMnIn2Cl5", "space_group": "I4/mcm", "property": "effective masses", "method": {"name": "r²SCAN+U+rVV10 without spin–orbit coupling or phonons, as the bare bands' conductivity masses, averaged over each edge's carriers at 300 K", "program": "The DFT code and BoltzTraP2 26.3.1", "known_error": "We have no test on magnets, whose masses depend strongly on the functional and the U."}, "notes": ["A carrier's mass is the harmonic mean over directions.", "The distance to the next band is the least at one k-point, among the states within 0.1 eV of the edge.", "Spin–orbit coupling on its heavy atoms can change the masses markedly.", "Spin–orbit coupling splits a degenerate valence top, and can make the holes' density-of-states mass lighter.", "The moments are held in their order, which a real crystal may have lost at 300 K. Another order, even of nearly the same energy, can halve or double a heavy mass.", "These masses can depend strongly on the U, and with the same U two codes differed by a quarter in one of our tests. Real carriers in such a crystal may hop as small polarons, which are left out.", "Coordinates of k are in the reciprocal axes of the conventional cell.", "The remaining notes are on the crystal's structure and ground state.", "In our tests on five chlorides and bromides, the gap in r²SCAN with a U was up to 1.5 eV too narrow.", "r²SCAN+U+rVV10 can choose the wrong magnetic order, or give one to a crystal that really has none."], "values": {"electron_mass_mₑ": 0.78, "electron_masses_by_direction_mₑ": {"in the ab plane": 0.63, "along c": 1.5}, "electron_density_of_states_mass_mₑ": 0.79, "effective_density_of_conduction_states_at_300_K_per_cm3": 1.7e+19, "conduction_bottom_at": "zone-boundary point k = (0, 0, 1)", "distance_to_the_next_conduction_band_of_its_spin_eV": 0.28, "hole_mass_mₑ": 0.9, "hole_masses_by_direction_mₑ": {"in the ab plane": 0.61, "along c": 34}, "hole_density_of_states_mass_mₑ": 3.0, "effective_density_of_valence_states_at_300_K_per_cm3": 1.3e+20, "valence_top_at": "zone-boundary point k = (0, 0, 1)", "distance_to_the_next_valence_band_of_its_spin_eV": 0.0}, "structure": {"cell": {"a": 8.435, "c": 14.776}, "sites": [["Cs", "4a", 0, 0, 0.25], ["Mn", "4b", 0, 0.5, 0.25], ["In", "8h", 0.1647, 0.6647, 0], ["Cl", "4c", 0, 0, 0], ["Cl", "16l", 0.1548, 0.6548, 0.3499]], "relaxed_in": "r²SCAN+U+rVV10 (U = 1.7 eV on Mn)", "starting_structure": "a calculated one from the Alexandria database"}, "ground_state": {"method": "r²SCAN+U+rVV10", "program": "dft", "energy_above_hull_meV_per_atom": 53, "magnetic_order": "antiferromagnetic"}, "notes_on_the_results": {"notes": ["Two bands of one spin meet at the valence top, to within 5 meV."]}, "run_times": {"this_property": ["r²SCAN+U+rVV10 single point with band energies, 6 runs (18 atoms, 75 k-points, spin-polarised): from 27 s (bands at 18 k-points) to 4.1 min (bands at 320 k-points) on 16 vCPUs, summing to 11 min.", "BoltzTraP2, band interpolation and Boltzmann transport (18 atoms, 8 bands, 575 irreducible k-points): 8 s on 4 vCPUs (Intel Xeon).", "Together these used 2.8 vCPU-hours."]}}